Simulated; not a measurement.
{"formula": "TlAgTe2", "space_group": "I-4m2", "property": "relaxed structure and ground state", "method": {"name": "BLYP", "program": "dft", "in_general": "The crystal is relaxed with density functional theory in a plane-wave PAW code, using BLYP, a GGA functional, with spin. DFT starts from a learned potential's guess (PET-MAD or PET-OMat) where that lies near the starting structure, and from the starting structure too where the guess goes far. A few collinear magnetic orders are tried wherever a moment survives, and the relaxation keeps the starting symmetry unless such an order lowers it. All this is at 0 K, for perfectly ordered crystals, without zero-point energy, spin–orbit coupling, a Hubbard U or long-range dispersion forces."}, "caution": "Some of these results are doubtful; see the notes after them.", "structure": {"cell": {"a": 3.861, "c": 18.434}, "sites": [["Tl", "2a", 0, 0, 0], ["Ag", "2c", 0, 0.5, 0.25], ["Te", "4e", 0, 0, 0.3639]], "relaxed_in": "BLYP", "starting_structure": "a calculated one from the Materials Project", "before_relaxation": {"space_group": "I-4m2", "cell": {"a": 3.569, "c": 19.01}, "sites": [["Tl", "2a", 0, 0, 0], ["Ag", "2c", 0, 0.5, 0.25], ["Te", "4e", 0, 0, 0.3653]]}}, "values": {"volume_Å3_per_atom": 34.36, "density_g_per_cm3": 6.86, "formation_energy_eV_per_atom": -0.048, "band_gap_eV": 0.0, "magnetic_order": "none"}, "notes_on_the_results": {"notes": ["Relaxed TlAgTe₂: space group I-4m2, 4 atoms in the primitive cell, 34.36 Å³ per atom, 6.86 g/cm³", "Neighbours: Tl has 8 Te at 3.71 Å [distorted TlTe₈ cube]. Ag has 4 Te at 2.85 Å [AgTe₄, with angles of 85 and 123°]. Te has 2 Ag at 2.85 Å (85° apart) and 4 Tl at 3.71 Å. The shortest Tl–Tl distance is 3.86 Å and Ag–Ag 3.86 Å.", "Formation energy: −0.048 eV per atom, from hcp Tl (space group P6_3/mmc), fcc Ag (space group Fm-3m) and trigonal Te (space group P3_121).", "Magnetism: no moments. No lower state came from starting with parallel spins.", "Band gap (BLYP): none, so it is a metal. The density of states at the Fermi level, averaged over about 0.1 eV, is 0.62 per eV per atom."], "on_the_method": {"caveats": ["This structure dates from 1964 and is doubtful: its published cell changes greatly when it is relaxed."]}}, "run_times": {"this_calculation": ["The learned potential PET-MAD, first guess at the structure, which DFT may not use (4 atoms): 10 s on 4 vCPUs (AMD EPYC).", "BLYP single point, 4 runs (4 atoms): from 3 s (243 k-points, light settings) to 9 s (243 k-points, spin-polarised, light settings) on 4 vCPUs, summing to 26 s.", "BLYP relaxation, 2 runs (4 atoms): 41 s (324 k-points, 12 steps) and 42 s (288 k-points, 8 steps) on 4 vCPUs.", "BLYP relaxation (4 atoms, 1,600 k-points, 10 steps): 62 s on 16 vCPUs (Intel Xeon).", "BLYP single point with band energies (4 atoms, 400 k-points, bands at 157 k-points): 23 s on 4 vCPUs (Intel Xeon).", "Together these used 26 vCPU-minutes."]}}